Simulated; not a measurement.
{"formula": "Mg4TeSe3", "space_group": "R3m", "property": "surface energy and band edges", "of": {"face": "(1 0 -1 16)", "terminations": ["Mg4TeSe3, with Mg4TeSe3 at 2.14 Å beneath it as cut", "Mg4TeSe3, with Mg4TeSe3 at 2.14 Å beneath it as cut"]}, "method": {"name": "r²SCAN+rVV10 on a slab, with HSE06 for the band edges that are marked so", "program": "dft", "known_error": "In our tests on ten faces, ionisation energies were on average 0.4 eV off in HSE06 and 0.8 in r²SCAN, and up to 1.1 and 1.7 too low (MgO), and seven faces' affinities 0.3 and 0.4 eV off on average, and up to 0.9 and 1.2; the surface energy is untested."}, "notes": ["The cut breaks 5.8 Mg–Se (2.57 to 2.60 Å) and 1.9 Mg–Te (2.72 to 2.78 Å) bonds per nm², for the two new faces together.", "The slab's two sides end in the same planes, but their atoms may lie differently, so its energy and stress are their means, and any pair of numbers has one for each.", "The slab is bare and stoichiometric. A learned potential (PET-OMat) chose its cut and starting positions, from which r²SCAN+rVV10 relaxed it, with its middle held. A reconstruction may have been missed.", "The remaining notes are on the crystal's structure and ground state.", "The gap in r²SCAN+rVV10 is typically 20 to 30% too narrow, by our tests.", "With spin–orbit coupling a gap in r²SCAN+rVV10 is usually too narrow, so it needn't be nearer the real one than the gap without."], "values": {"mean_surface_energy_J_per_m2": 0.56, "ionisation_energy_eV": [5.52, 5.57], "electron_affinity_eV": [3.35, 3.4], "ionisation_energy_hse06_eV": [5.76, 5.81], "electron_affinity_hse06_eV": [3.3, 3.35], "mean_tensile_surface_stress_averaged_over_directions_N_per_m": 0.1, "outer_atoms_move_out_from_slab_middle_A": [{"Mg": {"least": -0.49, "greatest": -0.38}, "Se": 0.04, "Te": 0.4}, {"Mg": {"least": -0.65, "greatest": -0.21}, "Se": {"least": -0.01, "greatest": 0.13}, "Te": 0.3}]}, "structure": {"cell": {"a": 4.278, "c": 42.023}, "sites": [["Mg", "3a", 0, 0, 0], ["Mg", "3a", 0, 0, 0.2403], ["Mg", "3a", 0, 0, 0.4936], ["Mg", "3a", 0, 0, 0.7467], ["Te", "3a", 0, 0, 0.3065], ["Se", "3a", 0, 0, 0.0611], ["Se", "3a", 0, 0, 0.5547], ["Se", "3a", 0, 0, 0.8078]], "relaxed_in": "r²SCAN+rVV10", "starting_structure": "a calculated one, made by putting other elements into a structure from the Materials Project or the Crystallography Open Database and relaxing it with the learned potential PET-OMat", "slab": {"atoms": 64, "thickness_A": 17.1, "surface_cell": {"a": 4.28, "b": 24.22, "gamma": 90.0}}}, "ground_state": {"method": "r²SCAN+rVV10", "program": "dft", "energy_above_hull_meV_per_atom": 37, "magnetic_order": "none"}, "notes_on_the_results": {"notes": ["The values leave out spin–orbit coupling, which takes the crystal's gap from 2.17 to 1.90 eV, and can move both band edges."]}, "run_times": {"this_property": ["The learned potential PET-OMat, first guess at the structure, which DFT may not use (8 atoms): 7 s on 4 vCPUs (Intel Xeon).", "The learned potential PET-OMat, screening and relaxations of candidate slabs, 4 runs (at most 128 atoms): from 63 s (1 face) to 3.4 min (13 faces) on 16 vCPUs, summing to 6.9 min.", "r²SCAN+rVV10 relaxation in a fixed cell, 4 runs (cell with vacuum, 4 steps): from 26 s (40 atoms, 4 k-points) to 82 s (64 atoms, 6 k-points) on 16 vCPUs, summing to 3.7 min.", "r²SCAN+rVV10 single point, 9 runs: from 8 s (8 atoms, 60 k-points) to 4.5 min (40 atoms, 5 k-points, cell with vacuum) on 4 vCPUs, summing to 8.4 min.", "r²SCAN+rVV10 single point, 16 runs: from 19 s (40 atoms, 3 k-points, cell with vacuum) to 9.6 min (128 atoms, 16 k-points, cell with vacuum) on 16 vCPUs, summing to 36 min.", "r²SCAN+rVV10 single point with band energies, 2 runs (64 atoms, cell with vacuum): 2.4 min (5 k-points, bands at 15 k-points) and 2.4 min (6 k-points, bands at 17 k-points) on 16 vCPUs (AMD EPYC).", "r²SCAN+rVV10 single point with band energies (8 atoms, 49 k-points, bands at 1 k-point): 10 s on 4 vCPUs (AMD EPYC).", "HSE06 single point with band energies (8 atoms, 49 k-points, bands at 1 k-point): 29 s on 16 vCPUs (Intel Xeon).", "HSE06 single point, 2 runs (40 atoms, cell with vacuum): 5.4 min (2 k-points) and 8.0 min (3 k-points) on 16 vCPUs.", "Together these used 18 vCPU-hours.", "These runs were for 6 cuts of its faces together."]}}